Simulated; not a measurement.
{"material": "amorphous SiO₂/largely crystalline HfO₂ with an oxide layer of 75% Ge and 25% Pa", "family": "dipole layers between amorphous silica and largely crystalline hafnia", "design": {"dopant": "Pa", "codopant": "Ge", "share": 75}, "added_cations_1e14_per_cm2": {"Ge": 5.44, "Pa": 1.81}, "method": "Learned potentials made this structure. NEP89 quenched the two films, and PET-MAD relaxed them, and then, with every mass set to 25 u, melted the middle of the stack at 5000 K, held it at 3200 K for 4.5 ps, cooled it to 1400 K in 9 ps and then to 100 K, and relaxed it. r²SCAN at 500 eV (PAW, Γ point, dipole correction) then relaxed it for up to 12 steps, towards 0.12 eV/Å. Atoms tagged 0 stayed where the potentials put them, and those tagged 2 moved as one body. The undoped stacks' and crystalline oxides' values were calculated beforehand in the DFT code, with the same PAW files. A threshold shift is the vacuum step of a blank, which is the same stack with a layer of HfO₂, less this stack's.", "check_against_measurements": "This method missed its check: for six elements, differences between mean shifts were 0.32 V off, where 0.25 was allowed and predicting no change gives 0.44. That supports a large change's direction, and not its size. The other quantities are unchecked. No measured shift was compared for Ge. No measured shift was compared for Pa.", "limits": "There is no silicon channel, gate metal or fixed charge, and the layer was put at the interface by hand. The potentials have no explicit long-range electrostatics. PET-MAD's energies favour large dipoles more than r²SCAN's do, so it probably exaggerates differences between layers. The slab's free faces can set its gap. The melt's height is fixed by an assumed volume for each oxide, which the added thickness mostly repeats.", "note": "This is one small glass. Its step scatters from glass to glass by 0.6 to 1.2 V, depending on the layer, so only the mean of many is a prediction. A state's shares are as the DFT code divides it among the atoms, and another division would give other shares.", "zero_of_the_shifts": "The blank only adds HfO₂ to HfO₂, which should shift nothing, yet its vacuum step lies 0.26 ± 0.05 V from that of the stack with no layer, for an unknown cause. So the zero of these shifts is unsure by about that much, and those from the blank were mostly more negative than the measured ones. This layer's mean shift is negative from the blank and positive from the stack with no layer, so the calculation doesn't show which way it moves a threshold.", "threshold_shift_of_all_cells_V": {"mean": -0.126, "standard_error": 0.066, "cells": 125, "mean_from_the_stack_with_no_layer": 0.135}, "r2SCAN": {"vacuum_step_hafnia_less_silica_eV": -3.384, "slab_gap_eV": 0.914, "highest_filled_state_shares": {"O": 0.93, "Si": 0.07, "Hf": 0.0, "Ge": 0.0, "Pa": 0.0}, "lowest_empty_state_shares": {"O": 0.11, "Si": 0.0, "Hf": 0.01, "Ge": 0.0, "Pa": 0.87}, "threshold_shift_V": 1.923, "largest_force_left_eV_per_angstrom": 0.043, "dopants": {"Ge": {"effective_coordination_number": 4.13, "oxygen_bond_angstrom": 1.772, "share_of_its_oxygens_on_Si": 0.3, "share_of_its_oxygens_on_Hf": 0.57}, "Pa": {"effective_coordination_number": 4.98, "oxygen_bond_angstrom": 2.154, "share_of_its_oxygens_on_Si": 0.36, "share_of_its_oxygens_on_Hf": 0.55}}, "Si_O_Si_bridges": 42, "oxygens_on_one_Si": 12, "O_O_bonds": 0}, "structure_from_the_learned_potentials": {"cell_angstrom": [10.5, 10.5, 29.0], "elements": "O Si O O O O O O O O O O O Si Si Si O O Si Si O O O O Si Si O Si Si O Si O Si O O O O Si O Si Si O O O Si O O O O O Si O O O O O O O Si O Si O Si O O Si Si Si Si O O O Hf O O Hf Hf O O O O O O O O O O O O Hf O O O Hf O Hf O O O O O O Hf O Hf O O Hf Hf Hf O O Hf O O O Hf Hf O O O O Hf O Hf Hf O Hf O Hf O Hf O O Hf Hf O O O Hf O O O Hf Ge O O Ge Ge O O O O O Ge O O O O O Ge Pa Ge O O O O O Pa", "tags": "0110011100010000110011011111000110010011100000101001011000011110001100111112112222211121222111121121222111221121222211221121212211222112221112121111111111111111111111111", "positions_angstrom": [[9.02, 7.674, 5.925], [8.283, 8.017, 12.004], [3.147, 7.334, 10.614], [6.569, 7.898, 8.535], [5.704, 0.952, 7.577], [1.752, 8.842, 12.232], [4.763, 9.84, 13.867], [2.354, 1.52, 9.961], [7.184, 9.766, 5.988], [5.627, 4.313, 5.359], [6.888, 3.154, 7.244], [6.725, 0.944, 15.06], [9.786, 10.264, 5.885], [10.114, 6.482, 6.264], [3.222, 9.884, 6.206], [6.782, 3.162, 5.616], [8.211, 6.523, 12.64], [9.54, 8.956, 12.523], [4.653, 4.762, 6.625], [9.652, 3.538, 5.9], [5.627, 5.874, 10.172], [1.052, 5.873, 10.355], [3.261, 10.345, 7.758], [5.144, 3.194, 9.643], [4.649, 4.555, 10.294], [2.416, 6.292, 9.634], [4.201, 9.568, 11.181], [9.107, 5.425, 13.441], [9.175, 4.836, 8.522], [6.327, 1.685, 5.125], [5.993, 0.391, 6.053], [7.33, 10.051, 10.092], [2.765, 8.848, 10.96], [0.166, 2.249, 5.758], [3.303, 5.57, 6.201], [6.861, 8.695, 12.419], [5.41, 5.811, 7.591], [2.508, 6.942, 6.618], [6.017, 3.276, 13.424], [4.836, 4.376, 13.414], [7.78, 8.772, 9.234], [2.224, 7.022, 8.21], [3.272, 8.268, 6.125], [9.987, 6.098, 7.856], [8.67, 9.215, 6.416], [1.891, 0.118, 5.584], [8.458, 7.835, 10.389], [4.352, 3.371, 7.462], [1.483, 5.639, 15.801], [10.084, 5.055, 5.453], [0.534, 0.724, 6.288], [9.633, 4.316, 9.982], [1.067, 7.062, 5.906], [1.96, 9.555, 9.754], [4.328, 4.506, 11.897], [8.748, 9.251, 8.037], [8.274, 3.358, 5.044], [9.363, 3.619, 7.483], [5.638, 2.512, 8.05], [5.338, 5.797, 14.062], [7.231, 1.105, 10.561], [10.398, 5.178, 12.513], [0.293, 4.639, 11.046], [4.597, 10.316, 5.485], [0.81, 0.624, 7.917], [6.348, 6.304, 8.791], [1.641, 1.769, 11.426], [0.478, 9.736, 12.7], [2.168, 0.381, 8.807], [7.698, 5.417, 8.786], [6.168, 8.325, 15.722], [3.276, 4.953, 9.517], [0.387, 7.74, 18.716], [8.627, 1.083, 18.281], [5.044, 6.453, 18.997], [2.002, 0.784, 23.523], [2.09, 0.001, 19.896], [0.268, 3.556, 20.299], [3.751, 7.183, 23.955], [3.751, 9.99, 23.896], [7.25, 9.992, 23.903], [7.253, 1.933, 23.954], [3.752, 4.74, 23.901], [2.121, 1.626, 18.593], [5.951, 3.231, 18.482], [3.46, 9.138, 16.438], [8.991, 4.787, 21.947], [0.517, 0.637, 11.824], [9.0, 7.508, 22.14], [9.0, 0.786, 23.526], [5.5, 10.035, 21.942], [3.666, 3.739, 14.352], [0.177, 8.882, 20.342], [3.658, 7.814, 18.054], [3.941, 1.015, 20.121], [2.002, 6.035, 23.528], [0.131, 0.825, 19.906], [2.181, 6.541, 18.693], [8.99, 10.036, 21.942], [7.189, 8.891, 20.242], [7.249, 4.743, 23.909], [5.5, 4.787, 21.946], [5.502, 0.785, 23.527], [1.872, 9.206, 18.35], [5.657, 4.826, 19.826], [3.728, 8.919, 20.184], [3.751, 1.931, 23.953], [0.252, 3.371, 22.428], [0.069, 2.051, 18.293], [1.807, 4.841, 19.75], [1.999, 4.782, 21.945], [0.188, 6.137, 20.076], [3.753, 8.621, 22.425], [2.002, 2.256, 22.136], [5.502, 7.508, 22.142], [1.999, 10.031, 21.94], [4.037, 2.256, 18.39], [9.139, 4.872, 19.797], [0.249, 9.99, 23.893], [0.252, 7.183, 23.953], [1.046, 3.972, 17.953], [1.372, 2.926, 15.237], [0.252, 8.62, 22.424], [7.028, 0.975, 20.044], [7.251, 3.376, 22.43], [8.867, 10.172, 19.82], [7.253, 7.184, 23.956], [3.752, 3.372, 22.427], [6.792, 5.998, 16.664], [1.559, 9.934, 16.055], [0.253, 1.932, 23.952], [9.0, 6.037, 23.531], [5.504, 2.258, 22.142], [8.856, 3.469, 18.357], [5.111, 10.156, 15.772], [5.502, 6.036, 23.531], [9.002, 2.26, 22.14], [0.25, 4.741, 23.899], [2.691, 1.708, 12.689], [5.435, 10.152, 19.78], [9.637, 6.25, 17.704], [2.001, 7.505, 22.138], [3.734, 3.922, 20.045], [7.251, 8.625, 22.428], [1.987, 4.098, 16.408], [8.536, 3.953, 13.814], [7.024, 1.984, 9.306], [2.754, 2.226, 14.354], [10.481, 6.458, 16.123], [0.395, 0.748, 16.869], [7.483, 6.03, 19.676], [1.085, 3.267, 11.335], [3.197, 0.91, 15.434], [8.38, 1.711, 11.595], [5.487, 9.779, 12.318], [4.06, 6.602, 16.513], [9.411, 6.257, 14.816], [5.527, 8.833, 18.189], [7.412, 3.599, 20.381], [9.004, 8.736, 18.359], [5.506, 6.654, 15.575], [7.611, 1.999, 13.544], [7.485, 2.356, 18.948], [5.106, 0.738, 17.722], [0.71, 10.044, 14.273], [3.522, 3.674, 17.079], [0.554, 8.084, 16.513], [6.138, 0.884, 11.883], [7.195, 7.47, 18.07]]}, "structure_after_r2SCAN": {"cell_angstrom": [10.5, 10.5, 29.0], "elements": "O Si O O O O O O O O O O O Si Si Si O O Si Si O O O O Si Si O Si Si O Si O Si O O O O Si O Si Si O O O Si O O O O O Si O O O O O O O Si O Si O Si O O Si Si Si Si O O O Hf O O Hf Hf O O O O O O O O O O O O Hf O O O Hf O Hf O O O O O O Hf O Hf O O Hf Hf Hf O O Hf O O O Hf Hf O O O O Hf O Hf Hf O Hf O Hf O Hf O O Hf Hf O O O Hf O O O Hf Ge O O Ge Ge O O O O O Ge O O O O O Ge Pa Ge O O O O O Pa", "tags": "0110011100010000110011011111000110010011100000101001011000011110001100111112112222211121222111121121222111221121222211221121212211222112221112121111111111111111111111111", "positions_angstrom": [[9.02, 7.674, 5.925], [8.297, 8.158, 11.967], [3.21, 7.327, 10.58], [6.569, 7.898, 8.535], [5.704, 0.952, 7.577], [1.816, 8.841, 12.189], [4.763, 10.019, 13.75], [2.394, 1.563, 9.907], [7.184, 9.766, 5.988], [5.627, 4.313, 5.359], [6.888, 3.154, 7.244], [6.914, 0.831, 14.978], [9.786, 10.264, 5.885], [10.114, 6.482, 6.264], [3.222, 9.884, 6.206], [6.782, 3.162, 5.616], [8.145, 6.665, 12.581], [9.611, 8.993, 12.487], [4.653, 4.762, 6.625], [9.652, 3.538, 5.9], [5.635, 5.824, 10.166], [1.089, 5.899, 10.387], [3.261, 10.345, 7.758], [5.158, 3.114, 9.63], [4.67, 4.496, 10.25], [2.445, 6.283, 9.621], [4.244, 9.594, 11.075], [8.99, 5.512, 13.316], [9.175, 4.836, 8.522], [6.327, 1.685, 5.125], [5.993, 0.391, 6.053], [7.193, 10.078, 10.03], [2.814, 8.84, 10.904], [0.166, 2.249, 5.758], [3.303, 5.57, 6.201], [6.925, 8.907, 12.428], [5.41, 5.811, 7.591], [2.508, 6.942, 6.618], [5.717, 3.117, 13.761], [4.73, 4.352, 13.413], [7.747, 8.811, 9.202], [2.224, 7.022, 8.21], [3.272, 8.268, 6.125], [9.987, 6.098, 7.856], [8.67, 9.215, 6.416], [1.891, 0.118, 5.584], [8.468, 7.944, 10.373], [4.352, 3.371, 7.462], [1.51, 5.778, 15.423], [10.084, 5.055, 5.453], [0.534, 0.724, 6.288], [9.643, 4.327, 9.984], [1.067, 7.062, 5.906], [1.961, 9.562, 9.75], [4.399, 4.369, 11.86], [8.748, 9.251, 8.037], [8.274, 3.358, 5.044], [9.363, 3.619, 7.483], [5.638, 2.512, 8.05], [5.348, 5.766, 13.944], [7.286, 1.127, 10.518], [10.324, 5.203, 12.489], [0.298, 4.668, 11.035], [4.597, 10.316, 5.485], [0.81, 0.624, 7.917], [6.348, 6.304, 8.791], [1.661, 1.808, 11.341], [0.544, 9.778, 12.57], [2.168, 0.381, 8.807], [7.698, 5.417, 8.786], [6.271, 8.314, 15.469], [3.279, 4.92, 9.527], [0.481, 7.881, 18.437], [8.699, 1.25, 17.917], [5.206, 6.691, 18.764], [2.113, 0.961, 23.173], [2.138, 0.192, 19.56], [0.362, 3.736, 19.959], [3.862, 7.36, 23.604], [3.862, 10.167, 23.545], [7.36, 10.169, 23.553], [7.364, 2.11, 23.603], [3.862, 4.917, 23.55], [2.194, 1.823, 18.274], [6.043, 3.378, 18.156], [3.566, 9.189, 16.188], [9.102, 4.964, 21.597], [0.561, 0.644, 11.665], [9.111, 7.685, 21.789], [9.111, 0.963, 23.175], [5.611, 10.212, 21.592], [3.348, 3.935, 14.224], [0.305, 9.103, 20.011], [3.761, 7.962, 17.82], [4.012, 1.185, 19.807], [2.112, 6.212, 23.177], [0.202, 1.042, 19.551], [2.287, 6.707, 18.42], [9.101, 10.213, 21.591], [7.279, 9.056, 19.883], [7.36, 4.92, 23.558], [5.611, 4.964, 21.596], [5.613, 0.962, 23.177], [1.972, 9.348, 18.06], [5.782, 4.992, 19.485], [3.856, 9.084, 19.844], [3.862, 2.108, 23.603], [0.363, 3.548, 22.077], [0.172, 2.226, 17.879], [1.921, 4.99, 19.409], [2.11, 4.959, 21.595], [0.31, 6.309, 19.802], [3.864, 8.798, 22.074], [2.113, 2.433, 21.786], [5.612, 7.685, 21.792], [2.11, 10.208, 21.59], [4.112, 2.426, 18.078], [9.274, 5.047, 19.412], [0.36, 10.167, 23.543], [0.363, 7.36, 23.603], [1.145, 4.202, 17.635], [1.283, 2.947, 15.215], [0.363, 8.797, 22.073], [7.145, 1.15, 19.724], [7.362, 3.553, 22.08], [8.979, 10.366, 19.462], [7.364, 7.361, 23.606], [3.863, 3.549, 22.077], [6.846, 6.059, 16.54], [1.677, 10.018, 15.847], [0.364, 2.108, 23.602], [9.111, 6.214, 23.18], [5.614, 2.435, 21.791], [8.956, 3.632, 17.981], [5.272, 10.167, 15.628], [5.613, 6.213, 23.181], [9.112, 2.437, 21.789], [0.361, 4.918, 23.548], [2.703, 1.715, 12.616], [5.53, 10.353, 19.434], [9.69, 6.373, 17.501], [2.112, 7.682, 21.788], [3.859, 4.082, 19.727], [7.362, 8.802, 22.077], [2.115, 4.289, 16.063], [8.251, 4.095, 13.584], [7.212, 2.087, 9.325], [2.646, 2.266, 14.254], [10.521, 6.539, 15.89], [0.43, 0.74, 16.667], [7.594, 6.194, 19.385], [1.094, 3.303, 11.359], [3.223, 1.058, 15.381], [8.416, 1.548, 11.689], [5.5, 9.906, 12.206], [4.126, 6.668, 16.328], [9.3, 6.234, 14.752], [5.659, 9.037, 17.815], [7.535, 3.77, 20.024], [9.105, 8.886, 18.066], [5.577, 6.666, 15.41], [7.496, 2.085, 13.481], [7.59, 2.529, 18.602], [5.207, 0.894, 17.478], [0.811, 10.185, 14.111], [3.615, 3.893, 16.837], [0.623, 8.153, 16.268], [6.094, 1.038, 11.784], [7.292, 7.634, 17.825]]}, "run_times": ["melt and quench of 2 cells with the learned potential PET-MAD, 64 runs (169 atoms): 3,075 to 6,263 s each on 4 vCPUs (AMD EPYC, Intel Xeon).", "r²SCAN relaxation, 128 runs (169 atoms): 196 to 2,552 s each on 16 vCPUs (AMD EPYC, Intel Xeon).", "HSE06 single point, 4 runs (169 atoms): 433 to 587 s each on 16 vCPUs (AMD EPYC)."]}